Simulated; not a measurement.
{"material": "amorphous SiO₂/largely crystalline HfO₂ with an oxide layer of 75% Ho and 25% Ti", "family": "dipole layers between amorphous silica and largely crystalline hafnia", "design": {"dopant": "Ti", "codopant": "Ho", "share": 75}, "added_cations_1e14_per_cm2": {"Ho": 5.44, "Ti": 1.81}, "method": "Learned potentials made this structure. NEP89 quenched the two films, and PET-MAD relaxed them, and then, with every mass set to 25 u, melted the middle of the stack at 5000 K, held it at 3200 K for 4.5 ps, cooled it to 1400 K in 9 ps and then to 100 K, and relaxed it. r²SCAN in our DFT code at 500 eV (PAW, Γ point, dipole correction) then relaxed it for up to 12 steps, towards 0.12 eV/Å. Atoms tagged 0 stayed where the potentials put them, and those tagged 2 moved as one body. The undoped stacks' and crystalline oxides' values were calculated beforehand in our DFT code, with the same PAW files. A threshold shift is the vacuum step of a blank, which is the same stack with a layer of HfO₂, less this stack's. The learned potential is poor for open 4f shells, so it melted Y in place of Ho, and only the DFT relaxation tells the two apart. There Ho is trivalent, with its 4f electrons held in the core, so their levels are left out of the gap.", "check_against_measurements": "This method missed its check: for six elements, differences between mean shifts were 0.32 V off, where 0.25 was allowed and predicting no change gives 0.44. That supports a large change's direction, and not its size. The other quantities are unchecked. No measured shift was compared for Ho. Measured with Ti alone, in other stacks: about +0.25 V for 1 nm of its oxide (Maeng et al., Applied Physics Letters 96, 082905, 2010).", "limits": "There is no silicon channel, gate metal or fixed charge, and the layer was put at the interface by hand. The potentials have no explicit long-range electrostatics. PET-MAD's energies favour large dipoles more than r²SCAN's do, so it probably exaggerates differences between layers. The slab's free faces can set its gap. The melt's height is fixed by an assumed volume for each oxide, which the added thickness mostly repeats.", "note": "This is one small glass. Its step scatters from glass to glass by 0.6 to 1.2 V, depending on the layer, so only the mean of many is a prediction. A state's shares are as our DFT code divides it among the atoms, and another division would give other shares.", "caution": "Some of these results are doubtful; see the notes after them.", "zero_of_the_shifts": "The blank only adds HfO₂ to HfO₂, which should shift nothing, yet its vacuum step lies 0.26 ± 0.05 V from that of the stack with no layer, for an unknown cause. So the zero of these shifts is unsure by about that much, and those from the blank were mostly more negative than the measured ones. This layer's mean shift is negative from the blank and positive from the stack with no layer, so the calculation doesn't show which way it moves a threshold.", "threshold_shift_of_all_cells_V": {"mean": -0.199, "standard_error": 0.074, "cells": 127, "mean_from_the_stack_with_no_layer": 0.061}, "r2SCAN": {"vacuum_step_hafnia_less_silica_eV": -0.353, "slab_gap_eV": 3.099, "highest_filled_state_shares": {"Si": 0.0, "O": 0.94, "Hf": 0.01, "Ho": 0.04, "Ti": 0.01}, "lowest_empty_state_shares": {"Si": 0.0, "O": 0.21, "Hf": 0.02, "Ho": 0.01, "Ti": 0.75}, "threshold_shift_V": -1.739, "largest_force_left_eV_per_angstrom": 0.478, "dopants": {"Ho": {"effective_coordination_number": 5.79, "oxygen_bond_angstrom": 2.268, "share_of_its_oxygens_on_Si": 0.4, "share_of_its_oxygens_on_Hf": 0.6}, "Ti": {"effective_coordination_number": 4.21, "oxygen_bond_angstrom": 1.892, "share_of_its_oxygens_on_Si": 0.2, "share_of_its_oxygens_on_Hf": 0.8}}, "Si_O_Si_bridges": 43, "oxygens_on_one_Si": 10, "O_O_bonds": 0}, "structure_from_the_learned_potentials": {"cell_angstrom": [10.5, 10.5, 29.0], "elements": "Si O Si Si Si O O O O Si O O Si O O O O O Si O O Si O O Si Si O Si O Si O O O O Si O O Si O Si O O O Si Si O Si Si Si O Si O O O Si O O O O O O O O Si O O O O O Si O O O Hf Hf Hf Hf Hf Hf O Hf O Hf O O O O O Hf Hf O O O O Hf O O O Hf O O O O O Hf O O O O Hf Hf Hf Hf O O O O O O O O Hf O Hf O O O Hf O O O O Hf O O O O Hf O Hf O O Hf O Ho Ho Ti O O O Ti O O O Ho Ho Ho O O O O O O Ho O", "tags": "111101100011101111100011001001100010010001111001001111000110010000110111121221211111212122211222211112121211212212112211112112211122112222221222111111111111111111111", "positions_angstrom": [[0.58, 8.25, 11.531], [0.338, 9.445, 12.514], [7.638, 8.886, 12.073], [2.28, 7.21, 9.595], [8.864, 7.868, 6.44], [10.035, 1.915, 11.878], [1.867, 5.846, 10.478], [5.533, 2.681, 6.778], [7.373, 4.471, 6.138], [2.384, 2.802, 8.994], [2.547, 4.915, 13.121], [9.154, 3.765, 10.315], [5.477, 5.246, 11.897], [10.433, 10.126, 8.669], [4.552, 10.068, 10.699], [8.646, 1.103, 9.873], [9.944, 7.82, 10.341], [3.155, 1.604, 9.754], [8.5, 7.574, 9.552], [9.747, 3.645, 5.489], [7.304, 3.575, 8.582], [9.928, 2.061, 5.869], [4.703, 6.469, 12.621], [10.458, 4.049, 17.627], [4.35, 5.27, 8.898], [6.373, 3.944, 7.288], [2.02, 8.343, 10.745], [0.784, 9.171, 7.657], [3.167, 4.187, 8.779], [1.559, 5.524, 12.068], [0.289, 4.426, 12.074], [6.188, 0.344, 5.759], [8.029, 0.079, 7.604], [1.421, 7.861, 8.342], [10.478, 3.219, 11.034], [2.064, 2.247, 7.53], [4.922, 0.519, 8.112], [5.821, 2.309, 11.878], [10.311, 8.581, 6.52], [8.949, 4.845, 6.271], [3.718, 6.763, 8.977], [0.648, 6.854, 12.492], [8.497, 7.954, 13.054], [8.492, 4.552, 9.107], [4.582, 0.852, 9.676], [1.906, 10.106, 6.973], [2.13, 1.106, 6.397], [8.577, 1.287, 11.482], [5.07, 1.144, 6.612], [5.334, 5.141, 7.629], [4.839, 10.023, 12.325], [3.853, 9.423, 13.441], [5.616, 1.942, 10.294], [8.15, 5.998, 9.754], [7.746, 10.481, 5.999], [3.649, 1.097, 5.813], [9.071, 6.394, 5.766], [5.172, 5.125, 10.287], [7.033, 5.411, 12.221], [9.815, 1.931, 7.498], [0.899, 1.515, 5.398], [6.343, 7.781, 15.714], [9.45, 4.824, 7.828], [9.256, 0.728, 8.437], [8.181, 7.773, 7.926], [7.981, 8.925, 5.559], [5.144, 3.68, 12.402], [7.444, 2.31, 12.026], [8.751, 1.072, 5.282], [0.63, 1.395, 16.108], [7.514, 8.464, 10.489], [1.094, 3.022, 9.927], [1.411, 0.118, 15.491], [7.019, 9.142, 23.289], [6.963, 5.522, 16.06], [8.769, 6.558, 22.19], [5.266, 1.306, 22.188], [2.076, 7.618, 17.036], [5.267, 6.556, 22.191], [0.372, 6.591, 18.045], [7.019, 4.999, 19.608], [5.296, 3.912, 19.45], [6.826, 10.363, 19.568], [3.239, 1.389, 18.023], [1.766, 10.437, 23.659], [7.262, 8.674, 18.394], [0.022, 5.15, 21.711], [1.767, 6.178, 20.143], [0.018, 9.145, 23.29], [1.767, 6.556, 22.195], [0.014, 10.399, 21.706], [9.638, 1.426, 15.547], [8.563, 3.775, 19.375], [3.516, 10.394, 21.704], [0.018, 3.893, 23.292], [7.019, 2.42, 21.9], [1.765, 2.743, 23.715], [5.217, 6.403, 20.113], [10.388, 5.508, 16.273], [8.607, 6.289, 17.044], [1.812, 5.758, 15.899], [8.769, 7.994, 23.717], [7.034, 3.681, 16.835], [5.267, 10.435, 23.66], [5.309, 7.707, 18.458], [0.019, 7.675, 21.9], [1.72, 3.733, 19.57], [3.381, 8.114, 15.597], [8.766, 10.436, 23.664], [3.533, 10.379, 19.435], [8.769, 1.307, 22.19], [3.518, 9.143, 23.288], [9.193, 8.083, 17.589], [1.767, 7.996, 23.718], [5.276, 1.119, 19.914], [4.915, 9.601, 17.424], [7.02, 10.393, 21.704], [3.517, 7.669, 21.902], [4.318, 2.287, 15.657], [8.777, 6.278, 20.048], [2.316, 9.169, 18.381], [3.496, 5.136, 19.52], [0.017, 2.427, 21.897], [0.073, 0.176, 19.585], [3.562, 6.68, 18.118], [7.019, 7.669, 21.901], [8.765, 5.185, 23.662], [4.835, 7.557, 14.337], [8.727, 0.926, 19.928], [6.355, 6.031, 17.933], [5.268, 2.743, 23.714], [3.514, 5.142, 21.708], [10.491, 5.189, 19.536], [3.35, 4.016, 17.636], [7.015, 5.143, 21.706], [3.517, 2.42, 21.901], [5.266, 5.184, 23.664], [3.516, 3.891, 23.292], [8.769, 2.744, 23.717], [1.765, 1.308, 22.186], [1.853, 0.895, 20.138], [5.268, 7.994, 23.715], [7.018, 3.891, 23.29], [1.767, 5.186, 23.671], [3.759, 0.172, 15.547], [10.048, 9.614, 14.537], [6.66, 9.655, 16.431], [5.151, 1.08, 12.705], [6.099, 8.977, 12.607], [6.997, 0.89, 17.768], [2.001, 2.839, 18.006], [5.15, 9.078, 19.928], [8.861, 5.206, 14.852], [0.184, 7.979, 16.018], [8.686, 2.42, 17.632], [5.219, 2.497, 17.694], [3.305, 4.194, 15.115], [8.54, 9.436, 16.209], [5.107, 5.599, 15.158], [8.29, 10.38, 12.219], [5.946, 10.445, 15.113], [10.023, 8.942, 19.125], [0.373, 1.318, 17.812], [8.939, 5.808, 12.795], [1.558, 2.732, 16.028]]}, "structure_after_r2SCAN": {"cell_angstrom": [10.5, 10.5, 29.0], "elements": "Si O Si Si Si O O O O Si O O Si O O O O O Si O O Si O O Si Si O Si O Si O O O O Si O O Si O Si O O O Si Si O Si Si Si O Si O O O Si O O O O O O O O Si O O O O O Si O O O Hf Hf Hf Hf Hf Hf O Hf O Hf O O O O O Hf Hf O O O O Hf O O O Hf O O O O O Hf O O O O Hf Hf Hf Hf O O O O O O O O Hf O Hf O O O Hf O O O O Hf O O O O Hf O Hf O O Hf O Ho Ho Ti O O O Ti O O O Ho Ho Ho O O O O O O Ho O", "tags": "111101100011101111100011001001100010010001111001001111000110010000110111121221211111212122211222211112121211212212112211112112211122112222221222111111111111111111111", "positions_angstrom": [[0.579, 8.249, 11.41], [0.23, 9.539, 12.193], [7.577, 8.902, 12.0], [2.281, 7.204, 9.559], [8.864, 7.868, 6.44], [9.983, 1.93, 11.876], [1.741, 5.845, 10.326], [5.533, 2.681, 6.778], [7.373, 4.471, 6.138], [2.384, 2.802, 8.994], [2.566, 4.806, 12.801], [9.124, 3.784, 10.32], [5.305, 5.334, 11.857], [10.433, 10.126, 8.669], [4.623, 10.06, 10.544], [8.634, 1.116, 9.861], [9.948, 7.737, 10.245], [3.139, 1.607, 9.762], [8.484, 7.575, 9.525], [9.747, 3.645, 5.489], [7.304, 3.575, 8.582], [9.928, 2.061, 5.869], [4.376, 6.58, 12.288], [10.262, 3.939, 17.215], [4.35, 5.27, 8.898], [6.373, 3.944, 7.288], [2.055, 8.33, 10.704], [0.784, 9.171, 7.657], [3.167, 4.187, 8.779], [1.512, 5.538, 11.926], [0.238, 4.466, 11.995], [6.188, 0.344, 5.759], [8.029, 0.079, 7.604], [1.421, 7.861, 8.342], [10.46, 3.212, 11.02], [2.064, 2.247, 7.53], [4.922, 0.519, 8.112], [5.767, 2.388, 11.771], [10.311, 8.581, 6.52], [8.949, 4.845, 6.271], [3.718, 6.763, 8.977], [0.648, 6.882, 12.398], [8.488, 7.944, 12.891], [8.479, 4.557, 9.097], [4.587, 0.901, 9.638], [1.906, 10.106, 6.973], [2.13, 1.106, 6.397], [8.52, 1.324, 11.467], [5.07, 1.144, 6.612], [5.334, 5.141, 7.629], [4.813, 10.057, 12.172], [3.696, 9.475, 13.141], [5.601, 2.047, 10.175], [8.114, 5.992, 9.8], [7.746, 10.481, 5.999], [3.649, 1.097, 5.813], [9.071, 6.394, 5.766], [5.248, 5.122, 10.227], [6.773, 5.646, 12.436], [9.815, 1.931, 7.498], [0.899, 1.515, 5.398], [5.823, 7.947, 15.574], [9.45, 4.824, 7.828], [9.256, 0.728, 8.437], [8.181, 7.773, 7.926], [7.981, 8.925, 5.559], [5.079, 3.737, 12.316], [7.388, 2.372, 11.958], [8.751, 1.072, 5.282], [0.457, 1.542, 15.559], [7.516, 8.518, 10.407], [1.059, 3.004, 9.896], [1.267, 0.335, 14.88], [6.891, 9.186, 22.625], [6.847, 5.271, 15.431], [8.641, 6.602, 21.526], [5.139, 1.35, 21.524], [1.756, 7.635, 16.615], [5.139, 6.6, 21.527], [0.079, 6.51, 17.396], [6.854, 4.994, 18.98], [5.148, 3.911, 18.865], [6.677, 10.31, 18.992], [3.091, 1.359, 17.38], [1.638, 10.481, 22.994], [7.092, 8.694, 17.795], [-0.106, 5.193, 21.047], [1.615, 6.244, 19.454], [-0.11, 9.189, 22.626], [1.639, 6.6, 21.53], [-0.113, 10.443, 21.042], [9.426, 1.489, 15.105], [8.411, 3.762, 18.897], [3.388, 10.438, 21.04], [-0.11, 3.936, 22.628], [6.891, 2.463, 21.236], [1.638, 2.787, 23.051], [5.12, 6.416, 19.426], [10.245, 5.232, 15.731], [8.466, 6.28, 16.148], [1.579, 5.815, 15.374], [8.641, 8.038, 23.053], [6.936, 3.563, 16.355], [5.139, 10.479, 22.996], [5.206, 7.686, 17.699], [-0.109, 7.719, 21.236], [1.577, 3.75, 19.104], [3.026, 8.202, 15.199], [8.638, 10.479, 23.0], [3.43, 10.343, 18.8], [8.641, 1.351, 21.525], [3.39, 9.186, 22.624], [8.952, 8.031, 16.956], [1.64, 8.04, 23.054], [5.138, 1.123, 19.295], [4.58, 9.762, 16.98], [6.892, 10.436, 21.04], [3.389, 7.712, 21.238], [4.174, 2.348, 15.187], [8.611, 6.309, 19.364], [1.869, 9.257, 17.998], [3.366, 5.192, 18.9], [-0.111, 2.471, 21.233], [0.064, -0.004, 18.925], [3.413, 6.733, 17.512], [6.891, 7.713, 21.237], [8.637, 5.229, 22.997], [4.516, 7.616, 14.059], [8.672, 0.892, 19.199], [6.291, 5.969, 17.269], [5.14, 2.787, 23.05], [3.386, 5.186, 21.044], [10.308, 5.182, 18.96], [3.157, 3.986, 17.165], [6.887, 5.187, 21.042], [3.389, 2.464, 21.236], [5.138, 5.228, 23.0], [3.388, 3.935, 22.627], [8.641, 2.787, 23.053], [1.637, 1.352, 21.522], [1.746, 1.038, 19.454], [5.14, 8.038, 23.05], [6.89, 3.935, 22.625], [1.64, 5.23, 23.007], [3.519, 0.272, 15.166], [9.89, 9.776, 14.161], [6.458, 9.813, 15.956], [5.068, 1.129, 12.495], [6.031, 8.968, 12.493], [6.805, 0.874, 17.211], [1.805, 2.753, 17.638], [5.018, 9.034, 19.283], [8.827, 4.849, 14.261], [0.059, 8.318, 15.632], [8.558, 2.289, 17.304], [5.067, 2.462, 17.21], [3.175, 4.206, 14.815], [8.242, 9.412, 15.586], [4.938, 5.613, 14.756], [8.183, 10.422, 12.207], [5.69, 10.561, 14.658], [9.702, 8.85, 18.542], [0.27, 1.323, 17.248], [8.83, 5.816, 12.396], [1.32, 2.914, 15.534]]}, "notes_on_the_results": {"known_limit": "Where our DFT code holds a lanthanide's 4f shell in the core, it uses pslibrary's PAW files with an added f projector. That projector was set by agreement with VASP, so a repeat in VASP isn't wholly independent. "}, "run_times": ["melt and quench of 2 cells with the learned potential PET-MAD, 64 runs (165 atoms): 2,099 to 6,058 s each on 4 vCPUs (AMD EPYC, Intel Xeon).", "r²SCAN relaxation in our DFT code, 128 runs (165 atoms): 140 to 911 s each on 16 vCPUs (AMD EPYC, Intel Xeon).", "HSE06 single point in our DFT code, 4 runs (165 atoms): 481 to 736 s each on 16 vCPUs (AMD EPYC)."]}